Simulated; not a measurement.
{"formula": "Rb2NaCdF6", "space_group": "Fm-3m", "property": "plasma frequency and Fermi velocity", "method": {"name": "r²SCAN", "program": "The DFT code and BoltzTraP2 26.3.1", "known_error": "In our tests on 28 metals, its plasma frequencies missed the measured ones by 13% in the median and were mostly too high, most of all in the magnets Fe and FeSn, at 1.7 and 2.6 times the measured."}, "notes": ["BoltzTraP2 interpolated the bands from 120 irreducible k-points. The sums over the Fermi surface are at 300 K, without spin–orbit coupling. The plasma frequency is Drude's, unscreened. All electrons are taken to have one mean free path λ, which isn't calculated. Correlations that make electrons heavier are left out.", "These are the figures of the magnetic order that is given, and can change much with that order.", "The remaining notes are on the crystal's structure and ground state.", "Without a U, r²SCAN can turn an insulating oxide or halide with moments into a metal.", "r²SCAN can give a metal moments that are too large, or that the real one lacks, and can choose the wrong order."], "caution": "The crystal's structure or ground state is in some doubt; see the notes after the results.", "structure": {"cell": {"a": 8.696}, "sites": [["Rb", "8c", 0.25, 0.25, 0.25], ["Na", "4a", 0, 0, 0], ["Cd", "4b", 0.5, 0.5, 0.5], ["F", "24e", 0.2558, 0, 0]], "relaxed_in": "r²SCAN", "starting_structure": "a calculated one from the Alexandria database"}, "values": {"plasma_frequency_eV": 0.72, "rms_fermi_velocity_1e5_m_per_s": 0.67, "resistivity_times_mean_free_path_1e-16_ohm_m2": 77.5, "spin_polarisation_of_current_percent": -100}, "ground_state": {"method": "r²SCAN", "program": "dft", "energy_above_hull_meV_per_atom": 2, "magnetic_order": "ferromagnetic"}, "notes_on_the_results": {"notes": ["The mean plasma frequency is 0.00 eV for the majority spin and 0.72 eV for the minority spin, which add in squares. In these sums the two spins have 0.00 and 0.73 states per eV and atom. With one relaxation time, the current's spin polarisation is 100%, in favour of the minority spin.", "The remaining notes are on the crystal's structure and ground state.", "The Cd ions lie on a symmetry axis and, by a rough count from the net moment, may have their d level partly filled. Uniform strains that split it led to no clearly lower state, but no run started from a Jahn–Teller distortion that alternates from ion to ion. So r²SCAN could have missed a gap that needs such a distortion, or an order of the orbitals or charges."]}, "run_times": {"this_property": ["r²SCAN single point with band energies (10 atoms, 8×8×8 k-mesh, bands at 22 k-points, spin-polarised): 24 s on 4 vCPUs (Intel Xeon).", "r²SCAN single point with band energies, 4 runs (10 atoms, 8×8×8 k-mesh, spin-polarised): from 12 s (bands at 56 k-points) to 44 s (bands at 320 k-points) on 16 vCPUs (Intel Xeon), summing to 1.9 min.", "BoltzTraP2, band interpolation and Boltzmann transport, 3 runs (10 atoms, 2 bands): from 2 s (22 irreducible k-points) to 3 s (120 irreducible k-points) on 4 vCPUs (Intel Xeon), summing to 7 s.", "Together these used 32 vCPU-minutes."]}}